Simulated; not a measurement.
{"formula": "Cs3LaPu2Se6", "space_group": "C2/m", "property": "magnetic ground state among collinear orders", "method": {"name": "r²SCAN+rVV10", "program": "dft", "known_error": "On compounds of Ce, Yb and the actinides in our tests, it told rightly whether a magnet has a net moment or is an antiferromagnet in 29 of 41, and gave moments to 30 of 43 that have no magnetic order. Its competing phases and elements may have used any of our builds. Put on one zero, their energies agreed within 0.13 meV per atom in nine of ten, but about one magnetic run in fifty ended in another state."}, "notes": ["The moments are spins alone, and a site's is that within a sphere whose radius is about 0.4 of its atom's shortest bond.", "A label such as Se1 counts that element's sites, in the structure's order.", "A partly filled 5f shell has several states in r²SCAN, and a calculation can end in one that is up to 0.1 eV per atom above the lowest, with another gap and another ranking of the magnetic orders.", "The moments on plutonium are the spins alone, without the orbital moment, which opposes the spin and is usually as large or larger. The real moments on plutonium, and their order, may be quite different, or they may vanish. With five 5f electrons plutonium's real moment is about 1 μB at most, and with six it is zero, so a larger spin here doesn't mean a larger real moment.", "r²SCAN puts the filled 5f levels of plutonium too high and the empty ones too low, so the real gap may be much wider than r²SCAN's."], "caution": "Some of these results are doubtful; see the notes after them.", "structure": {"cell": {"a": 7.581, "b": 13.129, "c": 8.67, "beta": 106.97}, "sites": [["Cs", "2a", 0, 0, 0], ["Cs", "4g", 0, 0.3352, 0], ["La", "2d", 0, 0.5, 0.5], ["Pu", "4h", 0, 0.1668, 0.5], ["Se", "4i", 0.2231, 0, 0.6893], ["Se", "8j", 0.2334, 0.3299, 0.6901]], "relaxed_in": "r²SCAN+rVV10", "starting_structure": "a calculated one from the Alexandria database"}, "values": {"magnetic_order": "antiferromagnetic", "kind_of_order_is_decided_in_this_method": false, "net_moment_μB_per_formula_unit": 0.0, "site_moments_μB": {"Pu": [4.84, -4.84], "Se1": [0.05, -0.05, 0.0], "Se2": [0.05, -0.05, 0.0]}}, "ground_state": {"method": "r²SCAN+rVV10", "program": "dft", "energy_above_hull_meV_per_atom": 3}, "notes_on_the_results": {"notes": ["The lowest orders lie so close that the rougher and the final runs rank them differently, so the kind of order isn't decided.", "By their coarse meshes of k-points, the list's energies can be several meV off.", "Spins are opposed in 1/3 of the Pu–Pu pairs at 4.38 Å.", "This is the lowest state found from 11 collinear starts. The list's distances and energies, per Pu, are from rougher runs with fewer k-points, on the structure relaxed from parallel spins. With the two compared states relaxed and with the full k-points, this state lies 1.5 meV per Pu below parallel spins. The order that is lowest in the list has no final run to set against this one, so the pattern of the opposed spins is in doubt. The list leaves out further states, from +4.5 up.", "In its magnetic order, a distortion shifts atoms by up to 0.02 Å, which is averaged out in the structure that is given.", "A further run with spin–orbit coupling didn't finish."]}}